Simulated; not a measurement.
{"conductor": "TaAs (TaAs type)", "space_group": "I4_1md (109)", "shape": "a free-standing wire along [110]", "atoms_in_the_bare_cut's_repeat": "Ta10As10", "nominal_diameter_nm_at_r²SCAN's_lattice": 0.95, "series": ["The wires of TaAs (TaAs type) along [110]"], "about": "The ballistic conductance counts the channels that are open along the current, with the atoms at rest. It's the most that this perfect periodic structure could pass, with ideal contacts, and isn't a resistivity: a real line conducts far less once it's longer than a mean free path, and roughness can scatter its surface's states most.", "method": "Plane-wave PAW DFT in VASP, in r²SCAN, PBEsol, RPBE and PBEsol+SOC, at 450 eV, with the datasets As and Ta_pv, about 11 Å of vacuum and no dipole correction. The structure is r²SCAN's, and in PBEsol and RPBE it's scaled evenly to that method's own bulk volume, without being relaxed again. PBEsol+SOC adds spin–orbit coupling to PBEsol's converged potential, without further self-consistency. The self-consistent run, which gives the work function, has a Gaussian smearing of 0.06 eV, and k-points that span 60 Å or more. In its fixed potential we took the bands and their slopes at 51 k-points in r²SCAN, on a mesh that is 3 times as fine near the Fermi level. Our own script then continued each level linearly across its cell of that mesh, found the chemical potential at 300 K, and averaged the number of open channels over the electrons' energies. The bulk's values are calculated likewise, along the same direction, with our tests' finer mesh and shorter step, which may still leave them a few per cent too high. The nominal diameter and cross-section are those of a cylinder that holds the conductor's atoms at the bulk's mean volume for an atom. The excess energy is at 0 K, over as much of the bulk crystal as its atoms make. 1 fΩ m² is 10⁻¹⁵ Ω m², and one quantum is 77.5 µS.", "structure_found_by": "Of the round cuts of about this diameter through the crystal, we took the one that breaks the fewest bonds for its girth and keeps near the formula, by a count of bonds and not by DFT. It keeps r²SCAN's bulk lattice along its axis, in the shortest repeat. PBEsol relaxed all its atoms, both as cut and from a shaken start with no symmetry. The shaken one ended no lower, to within 7 meV, so r²SCAN then relaxed the other. Longer repeats and other packings weren't searched, so it needn't be the lowest form, and a real wire might reconstruct or break up. r²SCAN's relaxation has 0.1 eV of smearing, and k-points that span 40 Å or more. With those it also tried a start with parallel moments and one with mixed signs. No moment of 0.1 μB stayed that lowers the cell by 3 meV, so the final runs start with no spin. r²SCAN was also searched again with its final run's settings, from parallel and mixed moments, and the lowest settled state is taken if it's over 3 meV lower, in that method alone and with no further relaxation.", "tests": "Our sums gave free electrons' exact conductance within 1% in one, two and three dimensions, but they can miscount at a node or a small gap, usually upwards, unless the mesh there is very fine. Several metals' bulk conductances are within about 1% of those that a second code, our DFT code, gave by another method, and CoSi's and CuAl2's within 3%. A finer mesh moved most tested bulks' by at most about 1%. In six wires, of Cu, Ru, Mo, NiAl, CoSi and NbAs, a cutoff of 600 eV, 5 Å more vacuum or denser k-points in the self-consistent run moved r²SCAN's conductance by at most 1.3%, its excess energy by 0.2% and its work function by 0.09 eV (2%). Two other settings matter more. ", "lab_check": "The conductance hasn't been checked against measurements. The work functions missed our check, on 24 clean faces of ten elements, in films of 1.5 nm or more, against Derry, Kern and Worth's recommended values (as arXiv:1902.07811 quotes them). On average r²SCAN's were 0.28 eV (5.9%) off, PBEsol's 0.20 eV (4.2%) and RPBE's 0.41 eV (8.7%), mostly too low, where our mark was 5%. Their changes between faces were 38 to 43% off, against a mark of 35%, though about 89% had the right sign.", "doubts": ["Some of these results are doubtful; see the notes after them."], "results": {"r²SCAN": {"ballistic_conductance_along": {"[110]": {"in_quanta_of_2e2_over_h": 1.18, "per_area_of_the_cross_section_per_fOhm_m2": 0.128, "the_bulk's_per_fOhm_m2": 0.0411, "over_the_bulk's": 3.12, "quanta_with_the_chemical_potential_shifted_by_eV": {"-0.2": 2.0, "-0.1": 2.09, "+0.1": 1.95, "+0.2": 1.59}, "conductivity_over_the_bulk's_if_all_states_had_one_lifetime": 1.19}}, "gap_eV": 0.04, "density_of_states_at_the_chemical_potential_per_eV_and_atom_of_the_conductor": 0.39, "the_bulk's_density_of_states": 0.0314, "work_function_eV": 4.36, "excess_energy_eV_per_atom": 0.674, "excess_energy_per_nominal_surface_J_m2": 1.48}, "PBEsol": {"lengths_scaled_by": 0.994, "ballistic_conductance_along": {"[110]": {"in_quanta_of_2e2_over_h": 1.12, "per_area_of_the_cross_section_per_fOhm_m2": 0.123, "the_bulk's_per_fOhm_m2": 0.0407, "over_the_bulk's": 3.02, "quanta_with_the_chemical_potential_shifted_by_eV": {"-0.2": 1.99, "-0.1": 1.9, "+0.1": 2.1, "+0.2": 1.46}, "conductivity_over_the_bulk's_if_all_states_had_one_lifetime": 1.01}}, "gap_eV": 0.05, "density_of_states_at_the_chemical_potential_per_eV_and_atom_of_the_conductor": 0.431, "the_bulk's_density_of_states": 0.0321, "work_function_eV": 4.39, "excess_energy_eV_per_atom": 0.737, "excess_energy_per_nominal_surface_J_m2": 1.64}, "RPBE": {"lengths_scaled_by": 1.0099, "ballistic_conductance_along": {"[110]": {"in_quanta_of_2e2_over_h": 1.25, "per_area_of_the_cross_section_per_fOhm_m2": 0.133, "the_bulk's_per_fOhm_m2": 0.0408, "over_the_bulk's": 3.26, "quanta_with_the_chemical_potential_shifted_by_eV": {"-0.2": 2.0, "-0.1": 2.03, "+0.1": 2.04, "+0.2": 1.54}, "conductivity_over_the_bulk's_if_all_states_had_one_lifetime": 1.18}}, "gap_eV": 0.04, "density_of_states_at_the_chemical_potential_per_eV_and_atom_of_the_conductor": 0.478, "the_bulk's_density_of_states": 0.0355, "work_function_eV": 4.21, "excess_energy_eV_per_atom": 0.542, "excess_energy_per_nominal_surface_J_m2": 1.17}, "PBEsol+SOC": {"lengths_scaled_by": 0.994, "ballistic_conductance_along": {"[110]": {"in_quanta_of_2e2_over_h": 1.55, "per_area_of_the_cross_section_per_fOhm_m2": 0.17, "the_bulk's_per_fOhm_m2": 0.0314, "over_the_bulk's": 5.41, "quanta_with_the_chemical_potential_shifted_by_eV": {"-0.2": 1.95, "-0.1": 1.75, "+0.1": 1.89, "+0.2": 1.97}, "conductivity_over_the_bulk's_if_all_states_had_one_lifetime": 2.66}}, "density_of_states_at_the_chemical_potential_per_eV_and_atom_of_the_conductor": 0.474, "the_bulk's_density_of_states": 0.038}}, "agreement_on_the_conductance_per_area": {"[110]": {"range_across_methods_as_percent_of_their_mean": 34, "it_is": "above the bulk's in every method"}}, "inside_the_wire": {"about": "In r²SCAN. The shares of the conductance along [110] weigh each state by its projections on the atoms' spheres, which favour d orbitals.", "a_bond_joins_atoms_of_the_ideal_cut_within_A": 3.13, "percent_of_the_bulk's_bonds_lost": 23, "mean_change_in_a_bond's_length_percent": 7.9, "widest_distance_across_between_nuclei_A": 8.1, "percent_of_atoms_that_lost_a_bond": 70, "percent_of_the_conductance_on_those": 75}, "structure_in_r²SCAN": {"repeat_A": [[4.8713, 0.0, 0.0]], "currents'_directions": {"[110]": [1.0, 0.0, 0.0]}, "atoms_A": [["Ta", 3.622, 6.137, 7.797], ["Ta", 1.257, 3.544, 7.813], ["As", 1.27, 5.931, 8.737], ["As", 3.613, 3.758, 8.739], ["As", -0.017, 4.871, 4.449], ["Ta", 2.421, 4.856, 5.083], ["Ta", 0.002, 4.851, 10.663], ["As", 1.314, 2.383, 5.388], ["As", 3.561, 7.322, 5.382], ["Ta", -0.017, 8.119, 9.126], ["Ta", 4.89, 1.567, 9.138], ["As", 2.377, 0.982, 8.391], ["As", 2.497, 8.703, 8.374], ["Ta", -1.157, 2.848, 6.319], ["Ta", 1.156, 6.874, 6.331], ["Ta", 2.503, 7.171, 10.622], ["Ta", 2.368, 2.529, 10.626], ["As", 2.438, 4.852, 11.773], ["As", 0.039, 7.498, 11.625], ["As", -0.037, 2.205, 11.632]]}, "notes_on_the_results": {"doubts": ["An atom moved by 1.8 Å from the ideal cut, so this has partly rebuilt itself, and may no longer have the named faces or the crystal's packing.", "In r²SCAN, PBEsol and RPBE it has a gap, so only thermal carriers conduct, and their number is very unsure, as these functionals usually underestimate gaps. The work function is then counted from within that gap."]}, "run_times": ["r²SCAN relaxation of a bulk crystal, in VASP, 2 runs (4 atoms): 40 to 210 s each on 16 vCPUs (AMD EPYC, Intel Xeon).", "r²SCAN bands of a bulk crystal, in VASP (4 atoms): 4,502 s on 32 vCPUs (Intel Xeon).", "PBEsol relaxation of a bulk crystal, in VASP, 2 runs (4 atoms): 20 to 116 s each on 16 vCPUs (AMD EPYC).", "PBEsol bands of a bulk crystal, in VASP (4 atoms): 2,964 s on 32 vCPUs (AMD EPYC).", "RPBE relaxation of a bulk crystal, in VASP, 2 runs (4 atoms): 23 to 119 s each on 16 vCPUs (AMD EPYC).", "RPBE bands of a bulk crystal, in VASP (4 atoms): 3,345 s on 32 vCPUs (AMD EPYC).", "PBEsol bands with spin–orbit coupling of a bulk crystal, in VASP (4 atoms): 20,873 s on 32 vCPUs (Intel Xeon).", "PBEsol relaxation of a wire, in VASP, which ended unfinished, 6 runs (20 atoms): 820 to 1,789 s each on 32 vCPUs (AMD EPYC, Intel Xeon).", "PBEsol relaxation of a wire, in VASP, 2 runs (20 atoms): 303 to 677 s each on 32 vCPUs (AMD EPYC).", "r²SCAN relaxation of a wire, in VASP (20 atoms): 912 s on 32 vCPUs (Intel Xeon).", "r²SCAN single point of a wire, in VASP, 4 runs (20 atoms): 424 to 1,755 s each on 32 vCPUs (AMD EPYC, Intel Xeon).", "r²SCAN bands of a wire, in VASP (20 atoms): 934 s on 32 vCPUs (Intel Xeon).", "r²SCAN single point of a bulk crystal, in VASP (4 atoms): 190 s on 16 vCPUs (AMD EPYC).", "PBEsol bands of a wire, in VASP (20 atoms): 735 s on 32 vCPUs (AMD EPYC).", "PBEsol single point of a bulk crystal, in VASP (4 atoms): 73 s on 16 vCPUs (Intel Xeon).", "RPBE bands of a wire, in VASP (20 atoms): 780 s on 32 vCPUs (Intel Xeon).", "RPBE single point of a bulk crystal, in VASP (4 atoms): 85 s on 16 vCPUs (AMD EPYC).", "PBEsol bands with spin–orbit coupling of a wire, in VASP (20 atoms): 3,248 s on 32 vCPUs (AMD EPYC)."]}